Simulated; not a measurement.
{"formula": "PdPoI2", "space_group": "P2_1/m", "property": "Bader charges", "method": {"name": "r²SCAN+rVV10, with Bader's analysis of the density", "program": "our DFT code", "known_error": "In our tests on over 100 crystals, our DFT code's and VASP's mean charges of an element differed by 0.01 e in the median, and by about 0.3 e at most, in perchlorates, where our DFT code's match a calculation with all the electrons."}, "notes": ["Sites are numbered by element in the order of the structure's list, and are given only where an element's atoms differ by 0.05 e or more.", "A Bader charge is not an oxidation state: in a salt it's usually smaller, and in an alloy it also counts how the atoms share the space.", "Our own script averages the atoms' charges, and gives any maximum of the density on a bond between two like atoms of a non-metal or metalloid to those atoms.", "The values leave out spin–orbit coupling.", "The remaining notes are on the crystal's structure and ground state.", "Nearly all the compounds of Po from which the hull is built are copies of like elements' compounds, so a missing competing phase is likelier than usual.", "Without spin–orbit coupling, the gap in r²SCAN+rVV10 of a compound of Pb, Bi or Po can be far wider than the real one, as it is in PbTe and Bi₂Te₃.", "With spin–orbit coupling a gap in r²SCAN+rVV10 is usually too narrow, so it needn't be nearer the real one than the gap without."], "structure": {"cell": {"a": 7.072, "b": 4.113, "c": 9.386, "beta": 110.78}, "sites": [["Pd", "2e", 0.2475, 0.25, 0.479], ["Po", "2e", 0.8413, 0.25, 0.3515], ["I", "2e", 0.2107, 0.25, 0.9193], ["I", "2e", 0.6438, 0.25, 0.6864]], "relaxed_in": "r²SCAN+rVV10", "starting_structure": "a guess, made by putting other elements into another crystal's structure, with its cell estimated from like compounds, by learned potentials and a fit to DFT's volumes"}, "values": {"mean_charges_e": {"Pd": -0.12, "Po": 0.66, "I": -0.27}, "charges_of_unlike_sites_e": {"I1": -0.34, "I2": -0.21}, "mean_basin_volumes_Å3": {"Pd": 19.2, "Po": 27.7, "I": 40.4}}, "ground_state": {"method": "r²SCAN+rVV10", "program": "our DFT code", "energy_above_hull_meV_per_atom": 0, "magnetic_order": "none"}, "notes_on_the_results": {"notes": ["The remaining notes are on the crystal's structure and ground state.", "The crystal's relaxation began in space group P-1 with 8 atoms in the primitive cell, and ended within 0.03 Å of the higher symmetry of space group P2_1/m."]}, "run_times": {"this_property": ["Our DFT code, r²SCAN+rVV10 single point with Bader charges (8 atoms, 160 k-points): 19 s on 16 vCPUs (AMD EPYC)."]}}